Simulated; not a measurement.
{"formula": "MgZrPt2Sb2", "space_group": "I-42d", "property": "orbital make-up of the electronic states", "method": {"name": "r²SCAN, with Löwdin's projections of the states", "program": "our DFT code", "known_error": "In our tests on 61 crystals, our DFT code and VASP agreed within 0.05 eV on a centre and 1 point on a share nine times in ten, but another choice of orbitals often changes a share by 10 to 60% of itself, and typically moves a centre by 0.1 eV, or by 0.3 for an early metal's d and 0.7 for a metal's p."}, "notes": ["Our DFT code projects the states on free atoms' orbitals, made orthogonal by Löwdin's method, and our own script averages over energy, so counts and shares are approximate.", "A shell's centre is the mean energy of the middle 80% of its filled states, over all its element's atoms, and its marks are the means around their 10% and 90% points. Its count includes its share of the bonds, so a formally empty shell has one too.", "Energies are from the valence-band top, and states are counted down to −12 eV, or −17 for Zr 4d, Sb 5s and Sb 5p. A shell may have gaps between its marks, so its centre is a mean and needn't be a level. Weight in a distant band can pull a mark far out, and the centre too.", "The shares of the highest filled and the lowest empty state are means over any states that are degenerate with them. Those within 0.3 eV can differ, since a flatter band nearby can outweigh that state.", "The rest of the states lies in shells that aren't named, such as most elements' outer s, or in no orbital, as between the atoms. At the lowest empty state it is so large that the named shells are a poor description. Most metals' empty p shells aren't projected on, so their neighbours' counts and shares take in part of that weight.", "These states are calculated without spin–orbit coupling, which would split Pt 5d and Sb 5p, and could mix or swap the make-up of the band edges.", "The remaining notes are on the crystal's structure and ground state.", "The ground state's two gaps alone don't show whether spin–orbit coupling has inverted the bands.", "With spin–orbit coupling a gap in r²SCAN is usually too narrow, unless the bands are inverted, so it needn't be nearer the real one than the gap without."], "caution": "The crystal's structure or ground state is in some doubt; see the notes after the results.", "values": {"filled_shells": {"Zr 4d": {"electrons_per_atom": 3.0, "centre_eV": -3.12, "lower_mark_eV": -6.8, "upper_mark_eV": -0.8}, "Pt 5d": {"electrons_per_atom": 9.1, "centre_eV": -4.36, "lower_mark_eV": -5.7, "upper_mark_eV": -2.6}, "Sb 5s": {"electrons_per_atom": 1.6, "centre_eV": -10.42, "lower_mark_eV": -11.4, "upper_mark_eV": -4.8}, "Sb 5p": {"electrons_per_atom": 3.8, "centre_eV": -3.97, "lower_mark_eV": -6.5, "upper_mark_eV": -1.3}}, "shares_within_0.3_eV_of_the_valence_band_top_percent": {"Zr 4d": 58, "Sb 5p": 18, "Pt 5d": 11, "Sb 5s": 1, "the rest": 12}, "shares_within_0.3_eV_of_the_conduction_band_bottom_percent": {"Sb 5s": 33, "Zr 4d": 23, "Pt 5d": 6, "Sb 5p": 3, "the rest": 35}, "shares_of_the_highest_filled_state_percent": {"Zr 4d": 72, "Sb 5p": 7, "Pt 5d": 7, "Sb 5s": 1, "the rest": 14}, "shares_of_the_lowest_empty_state_percent": {"Sb 5s": 50, "Zr 4d": 3, "Pt 5d": 1, "the rest": 45}}, "structure": {"cell": {"a": 6.346, "c": 12.727}, "sites": [["Mg", "4a", 0, 0, 0], ["Zr", "4b", 0, 0, 0.5], ["Pt", "8d", 0.2608, 0.25, 0.125], ["Sb", "8c", 0, 0, 0.245]], "relaxed_in": "r²SCAN", "starting_structure": "a calculated one from the Open Quantum Materials Database"}, "ground_state": {"method": "r²SCAN", "program": "our DFT code", "energy_above_hull_meV_per_atom": 0, "magnetic_order": "none"}, "notes_on_the_results": {"notes": ["The remaining notes are on the crystal's structure and ground state.", "Without spin–orbit coupling, a narrow gap in r²SCAN of a compound of Sb, Te, Hg or Tl can be too wide as well as too narrow."]}, "run_times": {"this_property": ["Our DFT code, r²SCAN single point with density of states (12 atoms, 5×5×5 k-mesh, 10×10×10 k-mesh for the density of states): 38 s on 16 vCPUs (AMD EPYC)."]}}